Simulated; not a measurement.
{"material": "amorphous SiO₂/largely crystalline HfO₂ with an oxide layer of 50% W and 50% Yb, at 10.9×10¹⁴ cations/cm²", "family": "thinner and thicker dipole layers between amorphous silica and largely crystalline hafnia", "design": {"dopant": "Yb", "codopant": "W", "share": 50, "cations": 12}, "added_cations_1e14_per_cm2": {"W": 5.44, "Yb": 5.44}, "method": "Learned potentials made this structure. NEP89 quenched the two films, and PET-MAD relaxed them, and then, with every mass set to 25 u, melted the middle of the stack at 5000 K, held it at 3200 K for 4.5 ps, cooled it to 1400 K in 9 ps and then to 100 K, and relaxed it. r²SCAN in VASP at 420 eV (PAW, Γ point, dipole correction) then relaxed it for up to 12 steps, towards 0.12 eV/Å. Atoms tagged 0 stayed where the potentials put them, and those tagged 2 moved as one body. A threshold shift is the vacuum step of a blank, which is the same stack with a layer of HfO₂, less this stack's. The learned potential is poor for open 4f shells, so it melted Lu in place of Yb, and only the DFT relaxation tells the two apart. There Yb is trivalent, with its 4f electrons held in the core, so their levels are left out of the gap. Our DFT code has no PAW file of Eu, Gd or Yb with 4f in the core, so VASP calculated these cells. The undoped ones are our DFT code's. The blank's layer has as many cations as this one. What HSE06 adds to the blank is taken from a blank with eight. No cell was tested for whether bonds still join the silica to the hafnia.", "check_against_measurements": "At this dose the method failed its check. With La, Al and Y, mean shifts from the blank were 0.37 V off, where predicting no shift gives 0.29, though the three came out in the measured order. From the stack with no layer, which wasn't the check's zero, they were 0.20 V off. The measured values were interpolated or scaled from other doses, and the other elements and quantities are unchecked at this one. No measured shift was compared for W. No measured shift was compared for Yb.", "limits": "There is no silicon channel, gate metal or fixed charge, and the layer was put at the interface by hand. The potentials have no explicit long-range electrostatics. PET-MAD's energies favour large dipoles more than r²SCAN's do, so it probably exaggerates differences between layers. The slab's free faces can set its gap. The melt's height is fixed by an assumed volume for each oxide, which the added thickness mostly repeats.", "note": "This is one small glass. Its step scatters from glass to glass by 0.6 to 1.2 V, depending on the layer, so only the mean of many is a prediction. A state's shares are of its weight inside VASP's PAW spheres, and another division would give other shares.", "zero_of_the_shifts": "The blank only adds HfO₂ to HfO₂, which should shift nothing, yet its vacuum step lies 0.41 ± 0.05 V from that of the stack with no layer, for an unknown cause. So the zero of these shifts is unsure by about that much, and those from the blank were mostly more negative than the measured ones. This layer's mean shift is negative from the blank and positive from the stack with no layer, so the calculation doesn't show which way it moves a threshold.", "threshold_shift_of_all_cells_V": {"mean": -0.281, "standard_error": 0.092, "cells": 128, "mean_from_the_stack_with_no_layer": 0.129}, "r2SCAN": {"vacuum_step_hafnia_less_silica_eV": -1.392, "slab_gap_eV": 2.59, "highest_filled_state_shares": {"Si": 0.0, "O": 0.94, "Hf": 0.06, "W": 0.0, "Yb": 0.0}, "lowest_empty_state_shares": {"Si": 0.0, "O": 0.18, "Hf": 0.03, "W": 0.78, "Yb": 0.01}, "threshold_shift_V": -0.723, "largest_force_left_eV_per_angstrom": 0.323, "dopants": {"W": {"effective_coordination_number": 4.93, "oxygen_bond_angstrom": 1.874, "share_of_its_oxygens_on_Si": 0.1, "share_of_its_oxygens_on_Hf": 0.52}, "Yb": {"effective_coordination_number": 5.05, "oxygen_bond_angstrom": 2.193, "share_of_its_oxygens_on_Si": 0.38, "share_of_its_oxygens_on_Hf": 0.54}}, "Si_O_Si_bridges": 41, "oxygens_on_one_Si": 14, "O_O_bonds": 0}, "structure_from_the_learned_potentials": {"cell_angstrom": [10.5, 10.5, 32.0], "elements": "Si O Si O Si O Si Si O O O Si O Si O O O Si O O O O Si O Si O O O O Si O O O O O O Si Si Si Si Si O O O O O Si O O O O O O O O O Si O O O Si Si O O O Si O Si O O Si Si O O Hf Hf O O Hf O Hf O O O O Hf Hf O Hf O Hf O O Hf O O O O O Hf O Hf O O O O Hf O O O O Hf O O Hf O O Hf Hf O O Hf O Hf Hf O Hf O O O Hf O O O Hf O O O O O O Hf Hf O O W O O Yb O O W Yb O O Yb O Yb O O O Yb O Yb W O O O O O O O O O O W O W O O O O W", "tags": "010100001111110111111101100110010010111010000111100000100001010011010010121221122121122112221112211121211111221211112211122212121221221222121222111111111111111111111111111111111111111", "positions_angstrom": [[3.743, 9.258, 7.466], [5.736, 4.275, 10.19], [0.996, 9.025, 6.624], [4.18, 2.443, 11.336], [5.669, 6.847, 7.632], [3.729, 0.395, 7.679], [1.188, 6.043, 6.305], [9.689, 3.949, 6.073], [9.135, 9.644, 12.683], [3.171, 0.261, 12.308], [9.956, 4.422, 13.55], [8.676, 1.691, 9.455], [1.708, 6.934, 10.068], [1.78, 5.388, 10.591], [6.398, 7.084, 9.057], [0.993, 6.212, 14.581], [2.555, 2.652, 13.411], [1.381, 5.627, 16.036], [0.428, 4.632, 10.048], [8.935, 0.92, 10.835], [4.959, 1.432, 13.739], [8.095, 0.528, 17.466], [3.985, 4.706, 6.426], [9.216, 1.763, 13.489], [8.428, 2.025, 16.784], [5.349, 4.508, 5.5], [6.988, 3.467, 7.334], [8.357, 3.254, 9.874], [9.982, 2.29, 16.433], [10.188, 5.199, 8.739], [9.614, 4.097, 7.701], [0.636, 0.84, 12.262], [8.946, 6.193, 9.024], [3.477, 3.138, 6.665], [1.524, 5.47, 12.19], [4.702, 2.614, 8.746], [3.726, 1.77, 12.753], [8.706, 8.128, 12.318], [4.356, 3.455, 10.11], [4.295, 1.884, 7.362], [7.204, 3.997, 10.8], [2.595, 9.152, 6.316], [4.532, 5.652, 7.676], [8.241, 4.316, 5.368], [0.747, 9.041, 8.235], [3.091, 4.528, 10.144], [0.283, 5.791, 13.196], [8.234, 8.046, 10.766], [9.85, 7.019, 12.657], [8.18, 1.117, 6.33], [0.695, 7.567, 5.958], [9.844, 1.242, 8.339], [0.072, 10.287, 6.136], [0.232, 5.026, 5.487], [1.461, 9.356, 10.779], [2.716, 5.594, 5.901], [6.854, 4.629, 6.183], [5.634, 1.477, 6.549], [7.288, 1.22, 8.741], [7.09, 3.176, 12.148], [9.772, 1.103, 6.688], [9.505, 0.692, 12.321], [5.046, 8.304, 7.129], [3.22, 8.6, 8.859], [7.635, 5.558, 11.06], [7.738, 6.735, 9.94], [6.85, 6.189, 6.692], [1.729, 8.446, 9.466], [0.929, 5.877, 7.916], [10.278, 2.436, 5.889], [1.721, 10.137, 12.156], [7.044, 1.832, 7.244], [4.083, 6.894, 20.85], [3.079, 2.99, 24.619], [4.813, 8.578, 19.383], [1.83, 6.482, 26.206], [5.933, 4.737, 26.629], [6.685, 8.351, 18.811], [2.796, 10.024, 22.458], [0.684, 4.733, 26.632], [1.831, 2.985, 26.205], [6.648, 1.652, 22.53], [8.328, 2.984, 24.62], [9.528, 1.422, 22.948], [1.593, 10.342, 20.631], [9.742, 8.233, 25.101], [7.08, 2.985, 26.206], [1.25, 2.894, 20.924], [0.157, 1.239, 21.329], [0.686, 8.233, 26.626], [4.493, 8.237, 25.101], [5.607, 9.986, 24.816], [4.919, 1.55, 16.99], [2.88, 2.861, 22.357], [9.717, 8.467, 18.609], [0.686, 1.235, 26.628], [8.327, 6.488, 24.619], [8.119, 2.956, 18.084], [5.851, 5.504, 19.696], [0.715, 3.027, 18.034], [3.126, 4.738, 26.578], [5.827, 5.896, 21.715], [0.356, 6.481, 24.816], [4.457, 3.855, 18.396], [4.434, 9.532, 21.368], [2.269, 8.175, 22.755], [5.424, 0.869, 21.272], [6.794, 7.531, 21.858], [0.358, 2.985, 24.815], [3.077, 9.984, 24.618], [7.019, 10.331, 20.452], [9.743, 4.733, 25.102], [1.701, 4.548, 22.836], [9.502, 4.514, 22.924], [8.108, 1.187, 19.465], [1.189, 10.113, 17.496], [8.377, 1.238, 26.577], [1.829, 9.983, 26.203], [0.275, 6.53, 19.025], [4.151, 1.173, 22.973], [10.265, 4.411, 19.207], [9.743, 1.236, 25.102], [5.935, 1.235, 26.631], [7.079, 6.486, 26.204], [8.08, 2.913, 22.634], [3.128, 8.235, 26.576], [2.704, 6.276, 22.387], [3.127, 1.237, 26.571], [1.047, 6.284, 21.012], [8.374, 4.736, 26.574], [4.493, 4.736, 25.102], [8.908, 6.368, 19.901], [8.378, 8.236, 26.578], [8.327, 9.987, 24.62], [0.21, 4.541, 21.414], [5.607, 2.986, 24.817], [3.078, 6.486, 24.619], [5.936, 8.238, 26.628], [8.926, 2.617, 20.742], [0.354, 9.984, 24.816], [6.154, 2.03, 19.542], [4.495, 1.235, 25.1], [7.081, 9.985, 26.207], [5.606, 6.487, 24.814], [3.892, 2.118, 20.673], [4.132, 7.437, 16.35], [7.426, 2.228, 15.535], [10.424, 1.356, 19.016], [7.967, 3.589, 13.865], [5.748, 6.591, 16.551], [2.114, 5.122, 18.66], [3.822, 5.269, 19.304], [0.734, 2.632, 14.338], [6.709, 5.405, 14.26], [2.528, 2.135, 18.281], [5.909, 0.663, 15.329], [1.599, 8.185, 19.304], [7.8, 4.544, 19.537], [1.661, 1.225, 22.737], [0.391, 6.368, 17.07], [8.154, 7.008, 15.828], [8.062, 8.375, 20.464], [2.401, 8.416, 15.877], [8.135, 8.819, 16.98], [6.702, 7.095, 14.801], [9.537, 10.144, 20.416], [4.386, 0.105, 19.129], [7.388, 7.786, 13.217], [9.949, 9.258, 15.684], [1.539, 0.769, 15.204], [3.954, 6.957, 18.39], [6.741, 9.197, 15.463], [7.166, 4.426, 21.603], [1.358, 9.192, 13.484], [4.765, 7.692, 14.63], [1.149, 9.559, 15.297], [1.226, 4.002, 16.167], [4.309, 1.864, 18.624], [2.978, 5.969, 16.207], [4.429, 5.026, 22.988], [3.346, 4.558, 20.884], [4.473, 8.97, 17.255], [0.616, 9.692, 19.094]]}, "structure_after_r2SCAN": {"cell_angstrom": [10.5, 10.5, 32.0], "elements": "Si O Si O Si O Si Si O O O Si O Si O O O Si O O O O Si O Si O O O O Si O O O O O O Si Si Si Si Si O O O O O Si O O O O O O O O O Si O O O Si Si O O O Si O Si O O Si Si O O Hf Hf O O Hf O Hf O O O O Hf Hf O Hf O Hf O O Hf O O O O O Hf O Hf O O O O Hf O O O O Hf O O Hf O O Hf Hf O O Hf O Hf Hf O Hf O O O Hf O O O Hf O O O O O O Hf Hf O O W O O Yb O O W Yb O O Yb O Yb O O O Yb O Yb W O O O O O O O O O O W O W O O O O W", "tags": "010100001111110111111101100110010010111010000111100000100001010011010010121221122121122112221112211121211111221211112211122212121221221222121222111111111111111111111111111111111111111", "positions_angstrom": [[3.743, 9.258, 7.466], [5.772, 4.274, 10.182], [0.996, 9.025, 6.624], [4.308, 2.466, 11.39], [5.669, 6.847, 7.632], [3.729, 0.395, 7.679], [1.188, 6.043, 6.305], [9.689, 3.949, 6.073], [9.229, 9.648, 12.666], [3.264, 0.292, 12.266], [10.021, 4.466, 13.632], [8.68, 1.696, 9.457], [1.726, 6.915, 10.067], [1.798, 5.366, 10.592], [6.398, 7.084, 9.057], [1.131, 6.278, 14.57], [2.696, 2.66, 13.453], [1.546, 5.711, 16.031], [0.439, 4.626, 10.042], [8.98, 0.938, 10.838], [5.045, 1.353, 13.812], [8.31, 0.451, 17.564], [3.985, 4.706, 6.426], [9.347, 1.78, 13.468], [8.559, 1.921, 16.805], [5.349, 4.508, 5.5], [6.988, 3.467, 7.334], [8.367, 3.26, 9.876], [10.09, 2.263, 16.375], [10.188, 5.199, 8.739], [9.614, 4.097, 7.701], [0.73, 0.826, 12.227], [8.946, 6.193, 9.024], [3.477, 3.138, 6.665], [1.549, 5.441, 12.193], [4.702, 2.614, 8.746], [3.855, 1.757, 12.787], [8.783, 8.14, 12.283], [4.396, 3.447, 10.124], [4.295, 1.884, 7.362], [7.236, 4.022, 10.813], [2.595, 9.152, 6.316], [4.532, 5.652, 7.676], [8.241, 4.316, 5.368], [0.747, 9.041, 8.235], [3.108, 4.493, 10.161], [0.347, 5.825, 13.224], [8.305, 8.07, 10.732], [9.937, 7.045, 12.641], [8.18, 1.117, 6.33], [0.695, 7.567, 5.958], [9.844, 1.242, 8.339], [0.072, 10.287, 6.136], [0.232, 5.026, 5.487], [1.514, 9.341, 10.776], [2.716, 5.594, 5.901], [6.854, 4.629, 6.183], [5.634, 1.477, 6.549], [7.288, 1.22, 8.741], [7.156, 3.227, 12.184], [9.772, 1.103, 6.688], [9.598, 0.694, 12.3], [5.046, 8.304, 7.129], [3.22, 8.6, 8.859], [7.642, 5.589, 11.058], [7.749, 6.76, 9.935], [6.85, 6.189, 6.692], [1.734, 8.428, 9.462], [0.929, 5.877, 7.916], [10.278, 2.436, 5.889], [1.828, 10.134, 12.13], [7.044, 1.832, 7.244], [4.364, 6.929, 20.894], [3.287, 3.028, 24.596], [5.267, 8.837, 19.317], [2.038, 6.519, 26.182], [6.141, 4.774, 26.606], [7.062, 8.184, 18.696], [2.942, 10.068, 22.46], [0.891, 4.77, 26.608], [2.038, 3.022, 26.182], [6.987, 1.523, 22.278], [8.536, 3.021, 24.596], [9.731, 1.461, 22.944], [1.647, 10.33, 20.713], [9.95, 8.27, 25.078], [7.288, 3.022, 26.182], [1.385, 3.0, 20.985], [0.336, 1.321, 21.323], [0.894, 8.27, 26.602], [4.7, 8.274, 25.078], [5.815, 10.023, 24.792], [5.121, 1.687, 17.008], [3.026, 2.942, 22.356], [9.874, 8.454, 18.676], [0.893, 1.272, 26.605], [8.535, 6.525, 24.595], [8.324, 2.886, 18.11], [6.134, 5.534, 19.736], [0.81, 2.984, 17.93], [3.334, 4.775, 26.554], [6.059, 5.93, 21.75], [0.564, 6.518, 24.792], [4.638, 3.987, 18.424], [4.544, 9.606, 21.346], [2.49, 8.216, 22.763], [5.501, 0.914, 21.228], [7.019, 7.57, 21.849], [0.566, 3.022, 24.792], [3.285, 10.021, 24.594], [6.881, 10.162, 20.168], [9.951, 4.77, 25.079], [1.877, 4.637, 22.838], [9.694, 4.525, 22.904], [8.159, 1.172, 19.513], [1.221, 10.15, 17.44], [8.585, 1.275, 26.554], [2.037, 10.02, 26.179], [0.573, 6.598, 19.03], [4.364, 1.252, 22.95], [10.585, 4.419, 19.109], [9.951, 1.272, 25.078], [6.143, 1.272, 26.607], [7.287, 6.523, 26.181], [8.273, 2.908, 22.624], [3.335, 8.272, 26.552], [2.92, 6.321, 22.39], [3.335, 1.274, 26.547], [1.319, 6.375, 21.025], [8.582, 4.773, 26.55], [4.7, 4.773, 25.079], [9.277, 6.264, 20.101], [8.586, 8.273, 26.554], [8.535, 10.024, 24.596], [0.382, 4.679, 21.396], [5.814, 3.022, 24.793], [3.286, 6.522, 24.595], [6.144, 8.275, 26.605], [9.081, 2.663, 20.701], [0.562, 10.021, 24.792], [6.315, 2.093, 19.566], [4.703, 1.272, 25.076], [7.289, 10.022, 26.183], [5.814, 6.524, 24.791], [4.03, 2.232, 20.661], [4.365, 7.552, 16.395], [7.524, 2.06, 15.578], [10.687, 1.352, 19.055], [8.045, 3.502, 13.927], [5.932, 6.578, 16.518], [2.413, 5.529, 18.704], [4.099, 5.467, 19.364], [0.839, 2.678, 14.284], [6.82, 5.344, 14.226], [2.665, 2.278, 18.208], [5.947, 0.479, 15.416], [1.796, 8.305, 19.236], [8.038, 4.509, 19.587], [1.857, 1.299, 22.726], [0.571, 6.465, 17.075], [8.372, 6.916, 15.748], [8.289, 8.323, 20.418], [2.707, 8.617, 15.939], [8.378, 8.707, 16.931], [6.874, 7.044, 14.77], [9.549, 10.237, 20.424], [4.479, 0.24, 19.115], [7.462, 7.764, 13.154], [10.14, 9.147, 15.629], [1.58, 0.819, 15.155], [4.329, 7.186, 18.421], [7.007, 9.141, 15.429], [7.331, 4.414, 21.648], [1.538, 9.178, 13.466], [4.952, 7.739, 14.639], [1.325, 9.577, 15.276], [1.367, 4.08, 16.169], [4.443, 2.027, 18.614], [3.134, 6.117, 16.218], [4.633, 5.048, 22.989], [3.528, 4.646, 20.872], [4.945, 9.161, 17.164], [0.71, 9.76, 19.081]]}, "run_times": ["melt and quench of 2 cells with the learned potential PET-MAD, 64 runs (183 atoms): 2,363 to 5,221 s each on 4 vCPUs (AMD EPYC, Intel Xeon).", "r²SCAN relaxation in VASP, 128 runs (183 atoms): 1,918 to 6,652 s each on 16 vCPUs (AMD EPYC, Intel Xeon).", "HSE06 single point in VASP, 4 runs (183 atoms): 1,917 to 3,871 s each on 16 vCPUs (AMD EPYC)."]}